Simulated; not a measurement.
{"formula": "CaYGa", "space_group": "P6_3/mmc", "property": "electric field gradients and quadrupole couplings", "method": {"name": "r²SCAN", "program": "dft", "known_error": "In our tests on 74 crystals, 83 quadrupole couplings of various elements lay typically 10% from the measured ones, and within 25% four times in five, though small ones can be far off."}, "notes": ["The gradients are for atoms at rest. Vzz is the tensor's principal value of largest size. A coupling is the size of eQVzz/h, for the isotope's tabulated quadrupole moment Q (Stone, IAEA, INDC(NDS)-0833, 2021)."], "caution": "Some of these results are doubtful; see the notes after them.", "values": {"sites": {"Ca": {"Vzz_1e21_V_per_m2": -0.12, "asymmetry": 0.0, "isotope": "43Ca", "quadrupole_coupling_size_MHz": 0.115, "highest_NQR_line_MHz": 0.025}, "Y": {"Vzz_1e21_V_per_m2": 0.23, "asymmetry": 0.0}, "Ga": {"Vzz_1e21_V_per_m2": 2.54, "asymmetry": 0.0, "Vzz_axis": "along c", "isotope": "69Ga", "quadrupole_coupling_size_MHz": 10.5, "highest_NQR_line_MHz": 5.25}}}, "structure": {"cell": {"a": 5.173, "c": 6.741}, "sites": [["Ca", "2a", 0, 0, 0], ["Y", "2c", "1/3", "2/3", 0.25], ["Ga", "2d", "1/3", "2/3", 0.75]], "relaxed_in": "r²SCAN", "starting_structure": "a calculated one from the Alexandria database"}, "ground_state": {"method": "r²SCAN", "program": "dft", "energy_above_hull_meV_per_atom": 34, "magnetic_order": "none"}, "notes_on_the_results": {"notes": ["By Löwdin's projections, Ga's p orbital along the axis of Vzz holds 0.91 electrons, and the two across it 0.97 each on average. These counts move charge from anions to cations, so they compare only between sites with like neighbours, and to about 0.03 electron. In our tests an imbalance of under 0.2 electron followed the gradient poorly.", "At Ca and Y, a coarser mesh of k-points may change the gradient by up to a quarter, or by 0.04 × 10²¹ V/m² where it is small.", "The remaining notes are on the crystal's structure and ground state.", "Another structure of this formula, one from Alexandria in space group Pnma, lies 13 meV per atom below the crystal."]}, "run_times": {"this_property": ["r²SCAN single point with electric field gradients (6 atoms, 3,072 k-points): 6 s on 16 vCPUs (AMD EPYC).", "r²SCAN single point with electric field gradients (6 atoms, 1,440 k-points): 13 s on 4 vCPUs (AMD EPYC).", "r²SCAN single point (6 atoms, 800 k-points): 10 s on 4 vCPUs (AMD EPYC).", "Together these used 3.1 vCPU-minutes."]}}